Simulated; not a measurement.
{"formula": "BaZn3ScGaO7", "space_group": "P6_3mc", "property": "Seebeck coefficient against doping and temperature", "of": {"carriers": "holes"}, "method": {"name": "Boltzmann equation at a constant relaxation time, on r²SCAN's bands with spin–orbit coupling", "program": "The DFT code and BoltzTraP2 26.3.1", "known_error": "In our only tests with gaps over 1 eV in r²SCAN, on three oxides and TiCoSb, whose gaps reach 2.2 eV, it fell short of all 14 measured coefficients, typically by a third. Our checks add no k-points between the lines that a note describes, so a value can occasionally be off by several times what they show, above all where many bands cross near an edge, as in a supercell."}, "notes": ["Each mass is that of one parabolic band with as many holes and the same conductivity or Seebeck coefficient.", "While one sign of carrier conducts, the coefficient depends on how the relaxation time changes with energy, and not on its length. The second set of values has scattering in proportion to the density of states, which in doped crystals missed measurements by more, nearly always falling short, and sometimes had the wrong sign.", "Doping only moves the Fermi level in the static crystal's bands, which is crude at 10²¹ per cm³. Phonon drag and polarons are left out, and whether the crystal can be so doped or so heated isn't calculated.", "The remaining notes are on the crystal's structure and ground state.", "The gap in r²SCAN is typically 20 to 30% too narrow, by our tests."], "caution": "Some of these results are doubtful; see the notes after them.", "values": {"net_doping_per_cm3": [1e+18, 1e+19, 1e+20, 1e+21], "seebeck_coefficient_microvolt_per_K": {"300 K": [751, 553, 355, 162], "600 K": [813, 615, 416, 219], "900 K": [841, 643, 444, 245]}, "seebeck_coefficient_with_scattering_by_density_of_states_microvolt_per_K": {"300 K": [712, 514, 320, 146], "600 K": [791, 592, 394, 199], "900 K": [822, 624, 426, 227]}, "seebeck_coefficient_by_axis_microvolt_per_K": {"a": {"300 K": [753, 554, 356, 162], "600 K": [811, 612, 414, 215], "900 K": [837, 638, 440, 240]}, "c": {"300 K": [703, 505, 311, 165], "600 K": [883, 685, 488, 305], "900 K": [929, 731, 532, 334]}}, "conductivity_over_relaxation_time_1e18_per_ohm_m_s": {"300 K": [0.0083, 0.083, 0.83, 8.4], "600 K": [0.0081, 0.081, 0.81, 8.0], "900 K": [0.0074, 0.074, 0.74, 7.3]}, "conductivity_over_relaxation_time_by_axis_1e18_per_ohm_m_s": {"a": {"300 K": [0.012, 0.12, 1.2, 12], "600 K": [0.012, 0.12, 1.2, 12], "900 K": [0.011, 0.11, 1.1, 10]}, "c": {"300 K": [0.00077, 0.0077, 0.074, 0.55], "600 K": [0.00083, 0.0083, 0.083, 0.88], "900 K": [0.0011, 0.011, 0.11, 1.2]}}, "fermi_level_below_the_valence_band_top_eV": {"300 K": [-0.15, -0.1, -0.03, 0.04], "600 K": [-0.37, -0.25, -0.13, 0.01], "900 K": [-0.6, -0.42, -0.24, -0.05]}, "conductivity_mass_in_electron_masses": {"300 K": [3.4, 3.4, 3.4, 3.4], "600 K": [3.5, 3.5, 3.5, 3.5], "900 K": [3.8, 3.8, 3.8, 3.9]}, "seebeck_mass_in_electron_masses": {"300 K": [7.4, 7.3, 7.3, 6.8], "600 K": [6.0, 6.0, 5.9, 5.6], "900 K": [4.9, 4.9, 4.9, 4.7]}, "highest_power_factor_over_relaxation_time_1e10_W_per_m_K2_s": {"300 K": 22, "600 K": 38, "900 K": 44}, "doping_at_that_power_factor_per_cm3": {"300 K": 1e+21, "600 K": 1e+21, "900 K": 1e+21}, "seebeck_coefficient_at_that_power_factor_microvolt_per_K": {"300 K": 162, "600 K": 219, "900 K": 245}, "gap_of_these_bands_eV": 2.98}, "structure": {"cell": {"a": 6.202, "c": 10.073}, "sites": [["Ba", "2b", "1/3", "2/3", 0], ["Zn", "6c", 0.1728, 0.8272, 0.3207], ["Sc", "2b", "1/3", "2/3", 0.6404], ["Ga", "2a", 0, 0, 0.0717], ["O", "2a", 0, 0, 0.2556], ["O", "6c", 0.1643, 0.8357, 0.5156], ["O", "6c", 0.4916, 0.5084, 0.757]], "relaxed_in": "r²SCAN", "starting_structure": "a calculated one from the Materials Project"}, "ground_state": {"method": "r²SCAN", "program": "dft", "energy_above_hull_meV_per_atom": 0, "magnetic_order": "none"}, "notes_on_the_results": {"notes": ["The bands have a gap of 2.98 eV, against a gap of 2.99 eV without spin–orbit coupling.", "Within 0.3 eV of their top, the valence bands have maxima at Γ (one valley, shared by 3 bands), at Γ (one valley, 0.03 eV lower) and at Γ (one valley, 0.13 eV lower).", "The sums count the calculated bands' states within 1.2 eV of the band edges, with BoltzTraP2's limit on the Fermi function's argument (fd._FD_XMAX) set to 60. For the second set, our script finds the mean squared velocity at each energy in bins of 0.005 meV, on up to eight randomly shifted k-meshes.", "BoltzTraP2 interpolated the bands from 81 k-points that symmetry leaves distinct, and misses further points near the edges by about 1 meV. The crystal's lattice planes lie up to 10.1 Å apart, so each k-point near a band edge was put on a line of 16 across the zone, at right angles to those planes. As a check, the sums were repeated with lines of half as many, and with a Fourier series that is smoother from one line to the next, each time with other random shifts. That changes the given tables of Seebeck coefficients and conductivities by 5% or less, with a coefficient's size taken as at least 86 μV/K and at most 500.", "The values without an axis are for grains of all orientations side by side. It can conduct under 5% as well along c as it does at best, so the coefficient there is of little use.", "The highest power factor is sought among the dopings of 10¹⁷ to 10²¹ per cm³ that give the coefficient the carriers' own sign, and leave the Fermi level within 0.5 eV of the gap. At 300, 600 and 900 K it is still rising at one of those limits."]}, "run_times": {"this_property": ["r²SCAN+SOC single point with band energies, 3 runs (26 atoms, 48 k-points): from 21 s (bands at 6 k-points) to 34 s (bands at 27 k-points) on 16 vCPUs (AMD EPYC), summing to 85 s.", "r²SCAN+SOC single point with band energies (26 atoms, 48 k-points, bands at 53 k-points): 2.7 min on 16 vCPUs (Intel Xeon).", "BoltzTraP2, band interpolation and Boltzmann transport, 3 runs (26 atoms, 28 bands): from 38 s (53 irreducible k-points) to 47 s (81 irreducible k-points) on 4 vCPUs (AMD EPYC), summing to 2.1 min.", "BoltzTraP2, band interpolation and search for valleys (26 atoms, 28 bands, 34 irreducible k-points): 3 s on 4 vCPUs (Intel Xeon).", "Together these used 74 vCPU-minutes."]}}